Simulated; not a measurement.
{"formula": "Ca2Ge", "space_group": "Pnma", "property": "Seebeck coefficient against doping and temperature", "of": {"carriers": "electrons"}, "method": {"name": "Boltzmann equation at a constant relaxation time, on r²SCAN's bands with spin–orbit coupling", "program": "The DFT code and BoltzTraP2 26.3.1", "known_error": "In our tests on 18 doped crystals with gaps under 1 eV in r²SCAN, it missed 76 measured coefficients by 24 μV/K in the median, and nine in ten by under 100. Our checks add no k-points between the lines that a note describes, so a value can occasionally be off by several times what they show, above all where many bands cross near an edge, as in a supercell."}, "notes": ["The undoped values hang on the gap, and the coefficient above all on the assumption that electrons and holes have the same relaxation time. At 300 K they hold only for a perfect crystal, since a real one's defects can outnumber so few carriers.", "Each mass is that of one parabolic band with as many electrons and the same conductivity or Seebeck coefficient. Those are of the electrons alone, and count the undoped crystal's own among them.", "The values without an axis are for grains of all orientations side by side.", "While one sign of carrier conducts, the coefficient depends on how the relaxation time changes with energy, and not on its length. The second set of values has scattering in proportion to the density of states, which in doped crystals missed measurements by more, nearly always falling short, and sometimes had the wrong sign.", "Doping only moves the Fermi level in the static crystal's bands, which is crude at 10²¹ per cm³. Phonon drag and polarons are left out, and whether the crystal can be so doped or so heated isn't calculated."], "caution": "Some of these results are doubtful; see the notes after them.", "structure": {"cell": {"a": 7.654, "b": 4.832, "c": 9.015}, "sites": [["Ca", "4c", 0.0188, 0.25, 0.1768], ["Ca", "4c", 0.1531, 0.25, 0.5757], ["Ge", "4c", 0.2536, 0.25, 0.8966]], "relaxed_in": "r²SCAN", "starting_structure": "a calculated one from the Materials Project"}, "values": {"net_doping_per_cm3": [1e+18, 1e+19, 1e+20, 1e+21], "seebeck_coefficient_microvolt_per_K": {"300 K": [-375, -188, -79, -40], "600 K": [-487, -306, -162, -82], "900 K": [-258, -382, -234, -116]}, "seebeck_coefficient_with_scattering_by_density_of_states_microvolt_per_K": {"300 K": [-324, -140, -1, 5], "600 K": [-406, -216, -47, 6], "900 K": [-288, -271, -101, 0]}, "seebeck_coefficient_by_axis_microvolt_per_K": {"a": {"300 K": [-378, -192, -87, -51], "600 K": [-463, -322, -182, -102], "900 K": [85, -351, -260, -136]}, "b": {"300 K": [-373, -185, -67, -41], "600 K": [-482, -292, -143, -77], "900 K": [-428, -376, -213, -106]}, "c": {"300 K": [-383, -198, -114, -31], "600 K": [-532, -349, -202, -76], "900 K": [-380, -430, -265, -118]}}, "conductivity_over_relaxation_time_1e18_per_ohm_m_s": {"300 K": [0.09, 0.88, 7.3, 44], "600 K": [0.079, 0.76, 6.5, 41], "900 K": [0.2, 0.63, 5.4, 37]}, "conductivity_over_relaxation_time_by_axis_1e18_per_ohm_m_s": {"a": {"300 K": [0.041, 0.41, 3.6, 28], "600 K": [0.039, 0.37, 3.4, 27], "900 K": [0.19, 0.36, 3.1, 25]}, "b": {"300 K": [0.19, 1.9, 14, 65], "600 K": [0.16, 1.5, 12, 61], "900 K": [0.3, 1.1, 9.4, 55]}, "c": {"300 K": [0.038, 0.38, 4.0, 39], "600 K": [0.04, 0.39, 4.1, 34], "900 K": [0.11, 0.4, 3.8, 30]}}, "undoped_seebeck_coefficient_microvolt_per_K": {"300 K": -208, "600 K": -160, "900 K": -164}, "undoped_seebeck_coefficient_with_scattering_by_density_of_states_microvolt_per_K": {"300 K": -691, "600 K": -375, "900 K": -250}, "undoped_seebeck_coefficient_by_axis_microvolt_per_K": {"a": {"300 K": 722, "600 K": 363, "900 K": 196}, "b": {"300 K": -995, "600 K": -555, "900 K": -406}, "c": {"300 K": -478, "600 K": -331, "900 K": -308}}, "undoped_conductivity_over_relaxation_time_1e18_per_ohm_m_s": {"300 K": 1.5e-05, "600 K": 0.014, "900 K": 0.18}, "undoped_conductivity_over_relaxation_time_by_axis_1e18_per_ohm_m_s": {"a": {"300 K": 1.9e-05, "600 K": 0.016, "900 K": 0.2}, "b": {"300 K": 2.1e-05, "600 K": 0.019, "900 K": 0.24}, "c": {"300 K": 5.4e-06, "600 K": 0.006, "900 K": 0.095}}, "undoped_carriers_of_each_sign_per_cm3": {"300 K": 100000000000000.0, "600 K": 1.1e+17, "900 K": 1.9e+18}, "fermi_level_above_the_conduction_band_bottom_eV": {"300 K": [-0.05, 0.02, 0.16, 0.38], "600 K": [-0.16, -0.03, 0.13, 0.35], "900 K": [-0.24, -0.13, 0.06, 0.32]}, "conductivity_mass_in_electron_masses": {"300 K": [0.31, 0.32, 0.39, 0.64], "600 K": [0.36, 0.37, 0.43, 0.69], "900 K": [0.46, 0.47, 0.52, 0.77]}, "seebeck_mass_in_electron_masses": {"300 K": [0.4, 0.4, 0.59, 1.3], "600 K": [0.52, 0.54, 0.74, 1.4], "900 K": [0.76, 0.78, 0.92, 1.4]}, "highest_power_factor_over_relaxation_time_1e10_W_per_m_K2_s": {"300 K": 8.8, "600 K": 28, "900 K": 50}, "doping_at_that_power_factor_per_cm3": {"300 K": 5e+20, "600 K": 7e+20, "900 K": 9e+20}, "seebeck_coefficient_at_that_power_factor_microvolt_per_K": {"300 K": -58, "600 K": -94, "900 K": -123}, "with_a_coefficient_of_at_least_100_microvolt_per_K": {"highest_power_factor_over_relaxation_time_1e10_W_per_m_K2_s": {"300 K": 3.5, "600 K": 28}, "doping_at_that_power_factor_per_cm3": {"300 K": 4e+19, "600 K": 6e+20}, "seebeck_coefficient_at_that_power_factor_microvolt_per_K": {"300 K": -101, "600 K": -100}}, "gap_of_these_bands_eV": 0.6}, "ground_state": {"method": "r²SCAN", "program": "dft", "energy_above_hull_meV_per_atom": 0, "magnetic_order": "none"}, "notes_on_the_results": {"notes": ["The undoped crystal's own electrons and holes change the coefficient by 10 μV/K or more up to 10¹⁸ per cm³ at 600 K and up to 10¹⁹ at 900 K, and the second set's often at heavier doping and lower temperature too. Those values hang on the gap, and on giving electrons and holes the same relaxation time. r²SCAN usually makes a gap too narrow. HSE06 gives these bands a gap of 0.74 eV.", "The bands have a gap of 0.60 eV, against a gap of 0.60 eV without spin–orbit coupling.", "Within 0.3 eV of their bottom, the conduction bands have minima at Γ (one valley), at the zone-boundary point k = (0, 0.5, 0.5) (one valley, shared by 2 bands, 0.18 eV higher) and at a point near k = (0, 0.38, 0) (2 valleys, 0.25 eV higher). Here k is in the reciprocal axes of the conventional cell. Valleys with a barrier of under 15 meV between them count as one. Where two bands cross, the interpolation can make the crossing look like a valley.", "The sums count the calculated bands' states within 1.2 eV of the band edges, with BoltzTraP2's limit on the Fermi function's argument (fd._FD_XMAX) set to 60. For the second set, our script finds the mean squared velocity at each energy in bins of 0.005 meV, on up to eight randomly shifted k-meshes.", "BoltzTraP2 interpolated the bands from 687 k-points that symmetry leaves distinct, and misses further points near the edges by about 1 meV. The crystal's lattice planes lie up to 9.0 Å apart, so each k-point near a band edge was put on a line of 12 across the zone, at right angles to those planes. As a check, the sums were repeated with lines of half as many, and with a Fourier series that is smoother from one line to the next, each time with other random shifts. That changes the given tables of Seebeck coefficients and conductivities by 4% or less, with a coefficient's size taken as at least 86 μV/K and at most 500.", "The highest power factor is sought among the dopings of 10¹⁷ to 10²¹ per cm³ that give the coefficient the carriers' own sign, and leave the Fermi level within 0.5 eV of the gap. At 300 and 600 K its coefficient is under 100 μV/K in size, so the carriers' own conduction of heat would leave a poor thermoelectric.", "The remaining notes are on the crystal's structure and ground state.", "At its size, the gap in r²SCAN is typically 20 to 40% too narrow, by our tests, and can be under half the real one."]}, "run_times": {"this_property": ["r²SCAN+SOC single point with band energies, 4 runs (12 atoms, 60 k-points): from 26 s (bands at 30 k-points) to 48 s (bands at 91 k-points) on 16 vCPUs (AMD EPYC), summing to 2.4 min.", "r²SCAN+SOC single point with band energies, 2 runs (12 atoms, 60 k-points, bands at 229 k-points): 99 s to 1.7 min each on 16 vCPUs (Intel Xeon).", "BoltzTraP2, band interpolation and Boltzmann transport, 3 runs (12 atoms, 16 bands): from 20 s (687 irreducible k-points) to 37 s (550 irreducible k-points) on 4 vCPUs (Intel Xeon), summing to 92 s.", "BoltzTraP2, band interpolation and search for valleys (12 atoms, 16 bands, 235 irreducible k-points): 5 s on 4 vCPUs (Intel Xeon).", "Together these used 99 vCPU-minutes."]}}